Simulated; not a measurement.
{"step": "AlHI* → AlI* + H*", "face": "Ni₂Al₃(10-11)", "about": "Part of a network of reactions for the thermal atomic layer deposition of Ni2Al3 on itself. The slab was cut from the crystal at rev-vdW-DF2's lattice (a = 4.023, c = 4.895 Å), and is 8.5 Å thick, with its lowest 56% of atoms held and Al outermost. In rev-vdW-DF2 it had the lowest surface energy of 27 endings of 9 low-index faces that aren't polar, each in its smallest cell, at chemical potentials midway between those of the film's equilibria with its two neighbouring solids. In rev-vdW-DF2's tests of this slab with Cl, CO and an adatom, a finer k-mesh than the energies' moved an energy of adsorption by up to 0.01 eV (0.9%), a wider cell (where the site was the same) by 0.01 eV (0.9%), and more held layers by 0.04 eV (2.9%), where the percentages are of those energies' mean size.", "method": "Plane-wave PAW DFT in our DFT code. rev-vdW-DF2 made the structures and vibrations, from starts that learned potentials proposed, and r²SCAN+rVV10, optB88-vdW and RPBE are single points on those structures. optB88-vdW is close kin to rev-vdW-DF2, so their agreement shows little, and RPBE has no dispersion, so it binds large fragments too weakly. A star marks what is adsorbed. Each fragment is alone in its cell on a clean face, where a film that grows is crowded and rough. Energies are electronic, with no zero-point energy unless they say so. The slab is Al60Ni30, with its lowest 50 atoms held, in a cell of 1.21 nm² by 25 Å, with a dipole correction. Its k-mesh is 2×2 shifted for structures and 3×3 for energies, which are extrapolated from a Gaussian smearing of 0.2 eV. Each energy had a search for lower electronic states. rev-vdW-DF2's also tested for a magnet, and the other methods have spin only where it found one. Wavenumbers are with the slab held still, so by the reduced mass the stretch of a bond to one of its atoms is too low, by up to about half where that atom is much the lighter. Reactants and products are each at their lowest found, and apart, from runs that aren't among those timed here. Atoms count as bonded within 1.22 times the sum of their covalent radii plus 0.1 Å, and hollows of different stacking aren't told apart.", "search": "The learned potential PET-MAD began 18 scans and 40 guesses with the bonds half made, and refined the lowest, which it also tried at 24 other places. Another learned potential climbed from 32 copies of the lowest tops. DFT tried 2 of the lowest paths, and a lower one may exist. Moves between sites and conformers are taken to be faster than the step. One calculator jumped between all these structures, which is the likely cause of any warning on its trajectory's energy.", "known_errors": ["Against 15 barriers of small molecules on Ru, Rh, Ir and NiAl, derived from measurements (three are those of functionals that match molecular beams, one of them RPBE), the mean absolute error was 0.41 eV (46% of the mean size) in rev-vdW-DF2, 0.50 (55%) in r²SCAN+rVV10, 0.35 (39%) in optB88-vdW and 0.16 (18%) in RPBE. On average rev-vdW-DF2 put the 7 from the gas 0.56 eV (77%) too low, the 5 splittings on the surface 0.29 eV (31%) too low and the 3 recombinations 0.28 eV (22%) too high. In rev-vdW-DF2, 29 differences between them of over 0.2 eV (0.87 on average) were 58% off, and 86% had the right sign. So rev-vdW-DF2 missed our pass mark (0.2 eV and 25%, with differences under 50% off and 85% right in sign). RPBE met it. Trends between faces are barely tested. No measured case had a halogen, a precursor or a large ligand, or was on Mo or a silicide.", "In all 26 whole reactions that were checked against tabulated enthalpies (of metal halides, carbonyls and RuO₄), all four methods put the way from the gaseous precursor to the film too far uphill, by a mean 1.6 to 1.9 eV a molecule (47% to 57% of the mean size). Their spread doesn't show this error, and how it's shared among the steps is unknown.", "A random 162 steps were searched again on PET-MAD alone, about three times as hard and from another seed. In rev-vdW-DF2 its top was over 0.1 eV lower (about 14% of a typical barrier) in 24, and that much higher in 11. Only 10 of the lower ones were converged saddles that lead to the products, and those were at most 0.5 eV lower.", "As a test of the program alone, VASP made r²SCAN+rVV10 single points on the same structures for 1099 steps of smaller fragments without spin. Its barriers differed from our DFT code's by a mean 0.004 eV (0.6% of their mean size), and by at most 0.03."], "outcome": "The top is a saddle that was converged on DFT's forces, with a negative curvature along its mode. DFT relaxations from its two sides gave the structures before and after it. Those could stop at 0.05 eV/Å, so either may be a shelf and no true minimum.", "top_above_the_reactants_eV": {"rev-vdW-DF2": 0.32, "r²SCAN+rVV10": 0.35, "optB88-vdW": 0.3, "RPBE": 0.35, "range": "0.05 eV, 15% of their mean size (0.05 eV without RPBE)"}, "reaction_energy_eV": {"rev-vdW-DF2": -0.22, "r²SCAN+rVV10": -0.21, "optB88-vdW": -0.25, "RPBE": -0.3, "range": "0.09 eV, 37% of their mean size (0.04 eV without RPBE)", "signs": "agree"}, "rates": {"about": "By transition-state theory, at kT/h over the highest in free energy of the top and the two sides, with no tunnelling, diffusion or count of equivalent paths. Where two fragments meet, a constant is per site, and is to be multiplied by both coverages. The adsorbate's atoms vibrate harmonically on a rigid slab, with imaginary modes and those under 50 cm⁻¹ raised to that, which understates the entropy of what is loosely bound.", "°C": [200, 300, 400], "forward": {"rev-vdW-DF2_zero_point_change_to_the_top_eV": -0.05, "rev-vdW-DF2_prefactor_over_the_top_at_300_°C_per_s": "5.7e+12", "log10_rate_constant_per_s": {"rev-vdW-DF2": [9.8, 10.3, 10.7], "r²SCAN+rVV10": [9.5, 10.1, 10.6], "optB88-vdW": [10.0, 10.5, 10.9], "RPBE": [9.5, 10.1, 10.6], "range": [0.5, 0.4, 0.3], "range_without_RPBE": [0.5, 0.4, 0.3]}}, "backward": {"rev-vdW-DF2_zero_point_change_to_the_top_eV": -0.03, "rev-vdW-DF2_prefactor_over_the_top_at_300_°C_per_s": "6.4e+12", "log10_rate_constant_per_s": {"rev-vdW-DF2": [7.3, 8.3, 9.0], "r²SCAN+rVV10": [7.2, 8.2, 8.9], "optB88-vdW": [7.3, 8.3, 9.0], "RPBE": [6.2, 7.4, 8.2], "range": [1.1, 0.9, 0.8], "range_without_RPBE": [0.1, 0.1, 0.1]}}}, "in_rev-vdW-DF2": {"apart": {"AlHI*": "Al to 4 Al; H to 1 Al", "AlI*": "Al to 4 Al", "H*": "H to 1 Al"}, "along_the_path": {"before": {"eV_against_the_top_on_the_structures_mesh": -0.24, "parting_Al1–H2_Å": 1.8, "bonded": "Al to 4 Al; H to 1 Al"}, "top": {"eV_against_the_top_on_the_structures_mesh": 0.0, "parting_Al1–H2_Å": 3.0, "bonded": "Al to 4 Al; H to 1 Al"}, "after": {"eV_against_the_top_on_the_structures_mesh": -0.2, "parting_Al1–H2_Å": 3.47, "bonded": "Al to 4 Al; H to 2 Al"}}, "at_the_top": {"bonds_to_the_slab_Å": {"Al1–Al(s)": [2.54, 2.64, 2.66, 2.73], "H2–Al(s)": [1.66]}, "own_bonds_Å": {"Al1–I3": 2.51}, "bader_charge_e": "not given, as its basins were doubtful", "work_function_eV": {"clean": 3.87, "with_it": 4.69}, "largest_move_of_a_slab_atom_Å": 0.44, "wavenumbers_cm-1": "249i 16 23 92 166 187 406 503 1550", "structure_Å": "Al1 0.00 0.00 1.88; H2 1.15 2.76 1.68; I3 0.20 0.22 4.37; Al(s) -1.53 1.10 0.03; Al(s) 1.76 -0.86 0.07; Al(s) 1.13 1.90 0.26; Al(s) -0.92 -1.64 0.17"}}, "run_times": ["a search for a fragment's poses with the learned potential PET-MAD (93 atoms): 158 s on 16 vCPUs (AMD EPYC).", "a search for a step's saddles with the learned potential PET-MAD (93 atoms): 974 s on 16 vCPUs (AMD EPYC).", "rev-vdW-DF2 search for a saddle and its ends in our DFT code, with the learned potential PET-MAD choosing the steps (93 atoms): 928 s on 16 vCPUs (AMD EPYC).", "rev-vdW-DF2 relaxation of a slab in our DFT code (90 atoms): 31 s on 16 vCPUs (AMD EPYC).", "rev-vdW-DF2 single point on a slab in our DFT code, with a search for lower electronic states, 3 runs (90 to 93 atoms): 43 to 650 s each on 16 vCPUs (AMD EPYC, Intel Xeon).", "r²SCAN+rVV10 single point on a slab in our DFT code, with a search for lower electronic states, 2 runs (90 to 93 atoms): 135 to 228 s each on 16 vCPUs (AMD EPYC, Intel Xeon).", "optB88-vdW single point on a slab in our DFT code, with a search for lower electronic states, 2 runs (90 to 93 atoms): 32 to 48 s each on 16 vCPUs (AMD EPYC).", "RPBE single point on a slab in our DFT code, with a search for lower electronic states, 2 runs (90 to 93 atoms): 42 to 78 s each on 16 vCPUs (AMD EPYC, Intel Xeon).", "searches for saddles and their ends with a learned potential, and not DFT (93 atoms): 16 s on one shared H100.", "rev-vdW-DF2 force constants of an adsorbate by finite differences in our DFT code (93 atoms): 345 s on 16 vCPUs (AMD EPYC)."]}